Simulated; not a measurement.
{"formula": "MnP4O12", "space_group": "P2_1", "property": "infrared spectrum", "method": {"name": "r²SCAN+U (U = 1.7 eV on Mn), from the harmonic vibrations at Γ and the Born charges, with those charges from Berry phases, and with the electronic permittivity in HSE06", "program": "dft", "known_error": "In our tests of r²SCAN on 200 measured infrared and Raman lines of 41 crystals, half of the frequencies were within 1.6% and nine in ten within 7%, soft ones worst, but no intensity was compared with a measurement; none of those tests was on a magnet."}, "notes": ["In our tests HSE06's electronic permittivity was 5% below the measured one in MnO, and 7 to 25% below PBEsol+U's in four oxides.", "By symmetry, the optical modes are 50A + 49B, seen in both Raman and infrared spectra.", "Only a few kinds of bond are examined in naming a mode's motion, so it may also stretch others.", "The lines are at their harmonic, transverse frequencies. Stability away from Γ wasn't calculated. Intensities are areas, averaged over directions and for a mole of the formula as it's written. A relative one has the largest as 100. Brackets give the direction of the field that is absorbed. Only the main shares of the kinetic energy are given.", "The remaining notes are on the crystal's structure and ground state.", "In our tests on oxides, the gap in r²SCAN with a U missed measured ones by 0.5 eV on average, and was about as often too wide as too narrow.", "r²SCAN+U can choose the wrong magnetic order, or give one to a crystal that really has none."], "caution": "Some of these results are doubtful; see the notes after them.", "structure": {"cell": {"a": 5.018, "b": 13.242, "c": 7.259, "beta": 101.63}, "sites": [["Mn", "2a", 0.009, -0.0001, 0.0139], ["P", "2a", 0.2758, 0.5943, 0.3624], ["P", "2a", 0.3854, 0.9449, 0.4103], ["P", "2a", 0.4686, 0.3633, 0.9303], ["P", "2a", 0.4816, 0.136, 0.949], ["O", "2a", 0.1228, 0.5086, 0.2431], ["O", "2a", 0.1336, 0.9829, 0.273], ["O", "2a", 0.1365, 0.688, 0.3862], ["O", "2a", 0.1968, 0.3781, 0.9835], ["O", "2a", 0.2139, 0.1212, 1.0091], ["O", "2a", 0.2827, 0.5785, 0.9344], ["O", "2a", 0.3037, 0.9272, 0.9624], ["O", "2a", 0.3531, 0.8945, 0.5813], ["O", "2a", 0.4192, 0.5429, 0.5536], ["O", "2a", 0.4423, 0.7511, 0.0211], ["O", "2a", 0.4464, 0.3756, 0.7135], ["O", "2a", 0.4586, 0.1149, 0.7354]], "relaxed_in": "r²SCAN+U (U = 1.7 eV on Mn)", "starting_structure": "a calculated one from the Alexandria database"}, "values": {"infrared_active_lines": 99, "strongest_line_cm-1": 924, "its_intensity_km_per_mol": 3484, "total_intensity_km_per_mol": 16880, "highest_polar_longitudinal_frequency_cm-1": 1373, "lines": [{"frequency_cm-1": 35, "symmetry": "A (∥ b)", "relative_intensity": 0, "raman_active": true, "kinetic_energy": "O 54%, P 27%, Mn 20%"}, {"frequency_cm-1": 58, "symmetry": "A (∥ b)", "relative_intensity": 0, "raman_active": true, "kinetic_energy": "O 54%, P 33%"}, {"frequency_cm-1": 73, "symmetry": "B (⊥ b)", "relative_intensity": 0, "raman_active": true, "kinetic_energy": "O 73%, P 26%"}, {"frequency_cm-1": 76, "symmetry": "B (⊥ b)", "relative_intensity": 0, "raman_active": true, "kinetic_energy": "O 77%, P 22%"}, {"frequency_cm-1": 78, "symmetry": "A (∥ b)", "relative_intensity": 0, "raman_active": true, "kinetic_energy": "O 79%, P 20%"}, {"frequency_cm-1": 111, "symmetry": "A (∥ b)", "relative_intensity": 0, "raman_active": true, "kinetic_energy": "O 76%, P 22%"}, {"frequency_cm-1": 120, "symmetry": "B (⊥ b)", "relative_intensity": 0, "raman_active": true, "kinetic_energy": "O 82%"}, {"frequency_cm-1": 136, "symmetry": "B (⊥ b)", "relative_intensity": 0, "raman_active": true, "kinetic_energy": "O 74%, P 17%"}, {"frequency_cm-1": 151, "symmetry": "A (∥ b)", "relative_intensity": 0, "raman_active": true, "kinetic_energy": "O 73%, P 17%"}, {"frequency_cm-1": 157, "symmetry": "B (⊥ b)", "relative_intensity": 0, "raman_active": true, "kinetic_energy": "O 66%, P 22%"}, {"frequency_cm-1": 158, "symmetry": "A (∥ b)", "relative_intensity": 0, "raman_active": true, "kinetic_energy": "O 76%, P 19%"}, {"frequency_cm-1": 187, "symmetry": "A (∥ b)", "relative_intensity": 0, "raman_active": true, "kinetic_energy": "O 68%, P 28%"}, {"frequency_cm-1": 188, "symmetry": "A (∥ b)", "relative_intensity": 0, "raman_active": true, "kinetic_energy": "O 82%"}, {"frequency_cm-1": 191, "symmetry": "B (⊥ b)", "relative_intensity": 0, "raman_active": true, "kinetic_energy": "O 81%"}, {"frequency_cm-1": 195, "symmetry": "B (⊥ b)", "relative_intensity": 0, "raman_active": true, "kinetic_energy": "O 74%, P 26%"}, {"frequency_cm-1": 205, "symmetry": "A (∥ b)", "relative_intensity": 0, "raman_active": true, "kinetic_energy": "O 79%, P 17%"}, {"frequency_cm-1": 218, "symmetry": "B (⊥ b)", "relative_intensity": 0, "raman_active": true, "kinetic_energy": "O 70%, P 28%"}, {"frequency_cm-1": 228, "symmetry": "B (⊥ b)", "relative_intensity": 1, "raman_active": true, "kinetic_energy": "O 79%"}, {"frequency_cm-1": 229, "symmetry": "A (∥ b)", "relative_intensity": 0, "raman_active": true, "kinetic_energy": "O 81%"}, {"frequency_cm-1": 253, "symmetry": "A (∥ b)", "relative_intensity": 0, "raman_active": true, "kinetic_energy": "O 93%"}, {"frequency_cm-1": 255, "symmetry": "B (⊥ b)", "relative_intensity": 0, "raman_active": true, "kinetic_energy": "O 86%"}, {"frequency_cm-1": 262, "symmetry": "A (∥ b)", "relative_intensity": 0, "raman_active": true, "kinetic_energy": "O 82%"}, {"frequency_cm-1": 268, "symmetry": "A (∥ b)", "relative_intensity": 0, "raman_active": true, "kinetic_energy": "O 85%"}, {"frequency_cm-1": 268, "symmetry": "B (⊥ b)", "relative_intensity": 0, "raman_active": true, "kinetic_energy": "O 77%, P 20%"}, {"frequency_cm-1": 275, "symmetry": "B (⊥ b)", "relative_intensity": 0, "raman_active": true, "kinetic_energy": "O 83%"}, {"frequency_cm-1": 279, "symmetry": "A (∥ b)", "relative_intensity": 0, "raman_active": true, "kinetic_energy": "O 79%"}, {"frequency_cm-1": 292, "symmetry": "B (⊥ b)", "relative_intensity": 0, "raman_active": true, "kinetic_energy": "O 84%"}, {"frequency_cm-1": 299, "symmetry": "B (⊥ b)", "relative_intensity": 0, "raman_active": true, "kinetic_energy": "O 81%"}, {"frequency_cm-1": 301, "symmetry": "A (∥ b)", "relative_intensity": 0, "raman_active": true, "kinetic_energy": "O 82%"}, {"frequency_cm-1": 318, "symmetry": "B (⊥ b)", "relative_intensity": 2, "raman_active": true, "kinetic_energy": "O 66%, P 21%"}, {"frequency_cm-1": 323, "symmetry": "A (∥ b)", "relative_intensity": 1, "raman_active": true, "kinetic_energy": "O 56%, Mn 39%"}, {"frequency_cm-1": 327, "symmetry": "A (∥ b)", "relative_intensity": 0, "raman_active": true, "kinetic_energy": "O 72%, P 17%"}, {"frequency_cm-1": 331, "symmetry": "B (⊥ b)", "relative_intensity": 3, "raman_active": true, "kinetic_energy": "O 65%, P 22%"}, {"frequency_cm-1": 337, "symmetry": "B (⊥ b)", "relative_intensity": 6, "raman_active": true, "kinetic_energy": "O 82%"}, {"frequency_cm-1": 341, "symmetry": "A (∥ b)", "relative_intensity": 0, "raman_active": true, "kinetic_energy": "O 65%, Mn 22%"}, {"frequency_cm-1": 353, "symmetry": "B (⊥ b)", "relative_intensity": 11, "raman_active": true, "kinetic_energy": "O 67%, Mn 27%"}, {"frequency_cm-1": 357, "symmetry": "A (∥ b)", "relative_intensity": 0, "raman_active": true, "kinetic_energy": "O 85%"}, {"frequency_cm-1": 360, "symmetry": "B (⊥ b)", "relative_intensity": 5, "raman_active": true, "kinetic_energy": "O 67%, P 21%"}, {"frequency_cm-1": 371, "symmetry": "A (∥ b)", "relative_intensity": 0, "raman_active": true, "kinetic_energy": "O 79%, P 16%"}, {"frequency_cm-1": 376, "symmetry": "B (⊥ b)", "relative_intensity": 7, "raman_active": true, "kinetic_energy": "O 85%"}, {"frequency_cm-1": 388, "symmetry": "A (∥ b)", "relative_intensity": 2, "raman_active": true, "kinetic_energy": "O 69%, P 17%"}, {"frequency_cm-1": 404, "symmetry": "B (⊥ b)", "relative_intensity": 10, "raman_active": true, "kinetic_energy": "O 65%, P 21%"}, {"frequency_cm-1": 410, "symmetry": "A (∥ b)", "relative_intensity": 0, "raman_active": true, "kinetic_energy": "O 80%, P 15%"}, {"frequency_cm-1": 423, "symmetry": "A (∥ b)", "relative_intensity": 0, "raman_active": true, "kinetic_energy": "O 64%, P 24%"}, {"frequency_cm-1": 428, "symmetry": "B (⊥ b)", "relative_intensity": 5, "raman_active": true, "kinetic_energy": "O 68%, P 21%"}, {"frequency_cm-1": 439, "symmetry": "B (⊥ b)", "relative_intensity": 3, "raman_active": true, "kinetic_energy": "O 82%"}, {"frequency_cm-1": 446, "symmetry": "A (∥ b)", "relative_intensity": 0, "raman_active": true, "kinetic_energy": "O 81%, P 17%"}, {"frequency_cm-1": 456, "symmetry": "A (∥ b)", "relative_intensity": 3, "raman_active": true, "kinetic_energy": "O 65%, P 31%"}, {"frequency_cm-1": 460, "symmetry": "B (⊥ b)", "relative_intensity": 0, "raman_active": true, "kinetic_energy": "O 77%, P 20%"}, {"frequency_cm-1": 470, "symmetry": "A (∥ b)", "relative_intensity": 19, "raman_active": true, "kinetic_energy": "O 74%, P 24%"}, {"frequency_cm-1": 480, "symmetry": "A (∥ b)", "relative_intensity": 4, "raman_active": true, "kinetic_energy": "O 53%, P 25%, Mn 21%"}, {"frequency_cm-1": 482, "symmetry": "B (⊥ b)", "relative_intensity": 0, "raman_active": true, "kinetic_energy": "O 71%, P 29%"}, {"frequency_cm-1": 499, "symmetry": "B (⊥ b)", "relative_intensity": 1, "raman_active": true, "kinetic_energy": "O 64%, P 27%"}, {"frequency_cm-1": 517, "symmetry": "B (⊥ b)", "relative_intensity": 0, "raman_active": true, "kinetic_energy": "O 68%, P 31%"}, {"frequency_cm-1": 519, "symmetry": "A (∥ b)", "relative_intensity": 5, "raman_active": true, "kinetic_energy": "O 70%, P 22%"}, {"frequency_cm-1": 524, "symmetry": "A (∥ b)", "relative_intensity": 0, "raman_active": true, "kinetic_energy": "O 69%, P 30%"}, {"frequency_cm-1": 540, "symmetry": "B (⊥ b)", "relative_intensity": 3, "raman_active": true, "kinetic_energy": "O 58%, P 25%, Mn 17%"}, {"frequency_cm-1": 544, "symmetry": "B (⊥ b)", "relative_intensity": 4, "raman_active": true, "kinetic_energy": "O 85%"}, {"frequency_cm-1": 551, "symmetry": "A (∥ b)", "relative_intensity": 0, "raman_active": true, "kinetic_energy": "O 87%"}, {"frequency_cm-1": 561, "symmetry": "A (∥ b)", "relative_intensity": 0, "raman_active": true, "kinetic_energy": "O 73%, P 16%"}, {"frequency_cm-1": 570, "symmetry": "B (⊥ b)", "relative_intensity": 6, "raman_active": true, "kinetic_energy": "O 82%"}, {"frequency_cm-1": 587, "symmetry": "A (∥ b)", "relative_intensity": 2, "raman_active": true, "kinetic_energy": "O 68%, P 24%"}, {"frequency_cm-1": 591, "symmetry": "B (⊥ b)", "relative_intensity": 5, "raman_active": true, "kinetic_energy": "O 76%, P 21%"}, {"frequency_cm-1": 599, "symmetry": "A (∥ b)", "relative_intensity": 0, "raman_active": true, "kinetic_energy": "O 71%, P 23%"}, {"frequency_cm-1": 622, "symmetry": "A (∥ b)", "relative_intensity": 1, "raman_active": true, "kinetic_energy": "O 63%, P 21%, Mn 16%"}, {"frequency_cm-1": 623, "symmetry": "B (⊥ b)", "relative_intensity": 5, "raman_active": true, "kinetic_energy": "O 60%, P 22%, Mn 18%"}, {"frequency_cm-1": 625, "symmetry": "B (⊥ b)", "relative_intensity": 4, "raman_active": true, "kinetic_energy": "O 68%, P 20%"}, {"frequency_cm-1": 686, "symmetry": "A (∥ b)", "relative_intensity": 0, "raman_active": true, "kinetic_energy": "O 58%, P 42%"}, {"frequency_cm-1": 687, "symmetry": "B (⊥ b)", "relative_intensity": 0, "raman_active": true, "kinetic_energy": "P 49%, O 48%"}, {"frequency_cm-1": 697, "symmetry": "B (⊥ b)", "relative_intensity": 0, "raman_active": true, "kinetic_energy": "O 62%, P 38%"}, {"frequency_cm-1": 724, "symmetry": "A (∥ b)", "relative_intensity": 0, "raman_active": true, "kinetic_energy": "O 54%, P 44%", "motion": "stretches P–O"}, {"frequency_cm-1": 725, "symmetry": "A (∥ b)", "relative_intensity": 0, "raman_active": true, "kinetic_energy": "O 50%, P 50%"}, {"frequency_cm-1": 760, "symmetry": "B (⊥ b)", "relative_intensity": 0, "raman_active": true, "kinetic_energy": "P 58%, O 42%", "motion": "stretches P–O"}, {"frequency_cm-1": 761, "symmetry": "B (⊥ b)", "relative_intensity": 8, "raman_active": true, "kinetic_energy": "P 54%, O 46%", "motion": "stretches P–O"}, {"frequency_cm-1": 776, "symmetry": "A (∥ b)", "relative_intensity": 1, "raman_active": true, "kinetic_energy": "P 65%, O 35%", "motion": "stretches P–O"}, {"frequency_cm-1": 914, "symmetry": "A (∥ b)", "relative_intensity": 22, "raman_active": true, "kinetic_energy": "O 81%, P 19%", "motion": "stretches P–O"}, {"frequency_cm-1": 924, "symmetry": "B (⊥ b)", "relative_intensity": 100, "raman_active": true, "kinetic_energy": "O 72%, P 28%", "motion": "stretches P–O"}, {"frequency_cm-1": 935, "symmetry": "A (∥ b)", "relative_intensity": 19, "raman_active": true, "kinetic_energy": "O 75%, P 25%", "motion": "stretches P–O"}, {"frequency_cm-1": 957, "symmetry": "B (⊥ b)", "relative_intensity": 11, "raman_active": true, "kinetic_energy": "O 78%, P 22%", "motion": "stretches P–O"}, {"frequency_cm-1": 975, "symmetry": "B (⊥ b)", "relative_intensity": 4, "raman_active": true, "kinetic_energy": "O 78%, P 22%", "motion": "stretches P–O"}, {"frequency_cm-1": 983, "symmetry": "A (∥ b)", "relative_intensity": 1, "raman_active": true, "kinetic_energy": "O 73%, P 27%", "motion": "stretches P–O"}, {"frequency_cm-1": 1001, "symmetry": "A (∥ b)", "relative_intensity": 31, "raman_active": true, "kinetic_energy": "O 82%, P 18%", "motion": "stretches P–O"}, {"frequency_cm-1": 1035, "symmetry": "B (⊥ b)", "relative_intensity": 4, "raman_active": true, "kinetic_energy": "O 82%, P 18%", "motion": "stretches P–O"}, {"frequency_cm-1": 1056, "symmetry": "A (∥ b)", "relative_intensity": 21, "raman_active": true, "kinetic_energy": "O 80%, P 20%", "motion": "stretches P–O"}, {"frequency_cm-1": 1068, "symmetry": "B (⊥ b)", "relative_intensity": 6, "raman_active": true, "kinetic_energy": "O 84%, P 15%", "motion": "stretches P–O"}, {"frequency_cm-1": 1074, "symmetry": "A (∥ b)", "relative_intensity": 0, "raman_active": true, "kinetic_energy": "O 77%, P 23%", "motion": "stretches P–O"}, {"frequency_cm-1": 1090, "symmetry": "B (⊥ b)", "relative_intensity": 87, "raman_active": true, "kinetic_energy": "O 58%, P 42%", "motion": "stretches P–O"}, {"frequency_cm-1": 1091, "symmetry": "A (∥ b)", "relative_intensity": 2, "raman_active": true, "kinetic_energy": "O 59%, P 40%", "motion": "stretches P–O"}, {"frequency_cm-1": 1127, "symmetry": "B (⊥ b)", "relative_intensity": 11, "raman_active": true, "kinetic_energy": "O 67%, P 32%", "motion": "stretches P–O"}, {"frequency_cm-1": 1128, "symmetry": "A (∥ b)", "relative_intensity": 4, "raman_active": true, "kinetic_energy": "O 81%, P 19%", "motion": "stretches P–O"}, {"frequency_cm-1": 1138, "symmetry": "A (∥ b)", "relative_intensity": 0, "raman_active": true, "kinetic_energy": "O 68%, P 32%", "motion": "stretches P–O"}, {"frequency_cm-1": 1138, "symmetry": "B (⊥ b)", "relative_intensity": 0, "raman_active": true, "kinetic_energy": "O 75%, P 25%", "motion": "stretches P–O"}, {"frequency_cm-1": 1139, "symmetry": "B (⊥ b)", "relative_intensity": 2, "raman_active": true, "kinetic_energy": "O 71%, P 29%", "motion": "stretches P–O"}, {"frequency_cm-1": 1157, "symmetry": "A (∥ b)", "relative_intensity": 0, "raman_active": true, "kinetic_energy": "O 71%, P 29%", "motion": "stretches P–O"}, {"frequency_cm-1": 1170, "symmetry": "B (⊥ b)", "relative_intensity": 0, "raman_active": true, "kinetic_energy": "O 74%, P 26%", "motion": "stretches P–O"}, {"frequency_cm-1": 1338, "symmetry": "A (∥ b)", "relative_intensity": 9, "raman_active": true, "kinetic_energy": "O 59%, P 41%", "motion": "stretches P–O"}, {"frequency_cm-1": 1350, "symmetry": "B (⊥ b)", "relative_intensity": 1, "raman_active": true, "kinetic_energy": "O 59%, P 41%", "motion": "stretches P–O"}, {"frequency_cm-1": 1354, "symmetry": "A (∥ b)", "relative_intensity": 0, "raman_active": true, "kinetic_energy": "O 59%, P 41%", "motion": "stretches P–O"}, {"frequency_cm-1": 1360, "symmetry": "B (⊥ b)", "relative_intensity": 9, "raman_active": true, "kinetic_energy": "O 58%, P 42%", "motion": "stretches P–O"}]}, "ground_state": {"method": "r²SCAN+U", "program": "dft", "energy_above_hull_meV_per_atom": 41, "magnetic_order": "ferromagnetic", "kind_of_order_is_decided_in_this_method": false}, "notes_on_the_results": {"notes": ["The second strongest line, at 1090 cm⁻¹, is 87% as strong as the strongest, so a small error could make them change places.", "The Born charges, as means over directions and each element's atoms, are 4.07 for Mn, 3.95 for P and −1.65 for O. A line's dipole needn't follow from the mean Born charges, since their principal values run from 2.73 to 5.47 for Mn, from 2.06 to 5.13 for P and from −4.64 to −0.63 for O.", "The remaining notes are on the crystal's structure and ground state.", "Another structure of this formula, one from the Materials Project in space group Pbcn, lies 9 meV per atom below the crystal.", "The magnetic order is undecided, since the lowest states are too close to rank with confidence."]}, "run_times": {"this_property": ["r²SCAN+U finite-difference Γ-point phonons with their ground state (34 atoms, 30 k-points, spin-polarised): 97 min on 16 vCPUs (Intel Xeon).", "r²SCAN+U single point with Berry-phase polarisation, 103 runs (34 atoms, 72 k-points, spin-polarised): 27 s to 3.0 min each on 16 vCPUs, summing to 92 min.", "HSE06 single point (34 atoms, 12 k-points, spin-polarised): 2.0 min on 16 vCPUs (Intel Xeon).", "HSE06 DFPT permittivity and Born charges with their ground state (34 atoms, 12 k-points, further k-points of its own for the field's response, spin-polarised): 4.6 min on 32 vCPUs (AMD EPYC).", "Together these used 54 vCPU-hours."]}}